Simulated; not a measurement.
{"formula": "HgCd7Te8", "space_group": "F-43m", "property": "self-trapping of a carrier as a small polaron", "of": {"carrier": "hole"}, "method": {"name": "r²SCAN+rVV10 supercell at one k-point, searched from several distortions in PBEsol, with the carrier's self-interaction avoided by taking its energy from an orbital of the distorted, neutral cell and its forces from a run with a twentieth of it", "program": "VASP 6.6.1, with our DFT code for the permittivities", "known_error": "In 34 cases in oxides and halides, of which only three were free holes, it agreed with measurement on whether a carrier traps itself."}, "notes": ["A starting distortion around a single atom was calculated for Te, and for no other element.", "Only a few of the crystal's bonds and sites were distorted, so a trap elsewhere isn't ruled out.", "The values leave out spin–orbit coupling.", "The remaining notes are on the crystal's structure and ground state.", "Without spin–orbit coupling, a narrow gap in r²SCAN+rVV10 of a compound of Sb, Te, Hg or Tl can be too wide as well as too narrow.", "With spin–orbit coupling a gap in r²SCAN+rVV10 is usually too narrow, so it needn't be nearer the real one than the gap without."], "caution": "The crystal's structure or ground state is in some doubt; see the notes after the results.", "structure": {"cell": {"a": 13.037}, "sites": [["Hg", "4a", 0, 0, 0], ["Cd", "4b", 0.5, 0.5, 0.5], ["Cd", "24g", 0.0003, 0.25, 0.25], ["Te", "16e", 0.375, 0.375, 0.375], ["Te", "16e", 0.8747, 0.8747, 0.8747]], "relaxed_in": "r²SCAN+rVV10", "starting_structure": "an ordered model of a disordered alloy, made by putting other elements into a structure from the Materials Project or the Crystallography Open Database and relaxing it with the learned potential PET-OMat"}, "values": {"trapping_energy_eV": 0.0}, "ground_state": {"method": "r²SCAN+rVV10", "program": "our DFT code", "energy_above_hull_meV_per_atom": 2, "magnetic_order": "none"}, "notes_on_the_results": {"notes": ["The supercell has 64 atoms, and its images lie 13.0 Å apart. In that cell, at one mean-value k-point, away from Γ, VASP relaxed four starting distortions with PBEsol, in which none bound the hole, and then the likeliest of them with r²SCAN+rVV10. In r²SCAN+rVV10, at that k-point, the undistorted cell's highest filled orbital is 80% on Te and 15% on Cd, counting only what lies within spheres about the atoms.", "No self-trapped hole was found. From the likeliest starting structure it spread too far to count as localised in both functionals, even when the forces that it exerts on the atoms were artificially increased. So the trapping energy is given as 0. A large polaron, wider than the cell, isn't ruled out.", "The remaining notes are on the crystal's structure and ground state.", "The ground state's band edges weren't searched for again with spin–orbit coupling, so its gap with that may be too wide."]}, "run_times": {"this_property": ["Our DFT code, r²SCAN single point, 2 runs (16 atoms): 5 s (16 k-points) and 16 s (4×4×4 k-mesh) on 4 vCPUs (AMD EPYC).", "Our DFT code, r²SCAN single point with band energies (16 atoms, 4×4×4 k-mesh, bands at 20 k-points): 15 s on 16 vCPUs (AMD EPYC).", "Our DFT code, r²SCAN single point with band energies (16 atoms, 4×4×4 k-mesh, bands at 2 k-points): 23 s on 4 vCPUs (AMD EPYC).", "Our DFT code, r²SCAN DFPT Γ-point phonons, permittivity and Born charges with their ground state (16 atoms, 4×4×4 k-mesh, further k-points of its own for the field's response): 3.0 min on 16 vCPUs (AMD EPYC)."]}}